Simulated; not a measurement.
{"formula": "ZrNbAl2", "space_group": "Pnma", "property": "orbital make-up of the electronic states", "method": {"name": "r²SCAN, with Löwdin's projections of the states", "program": "our DFT code", "known_error": "In our tests on 61 crystals, our DFT code and VASP agreed within 0.05 eV on a centre and 1 point on a share nine times in ten, but another choice of orbitals often changes a share by 10 to 60% of itself, and typically moves a centre by 0.1 eV, or by 0.3 for an early metal's d and 0.7 for a metal's p."}, "notes": ["Our DFT code projects the states on free atoms' orbitals, made orthogonal by Löwdin's method, and our own script averages over energy, so counts and shares are approximate.", "A shell's centre is the mean energy of the middle 80% of its filled states, over all its element's atoms, and its marks are the means around their 10% and 90% points. Its count includes its share of the bonds, so a formally empty shell has one too.", "Energies are from the Fermi level, and states are counted down to −17 eV. A shell may have gaps between its marks, so its centre is a mean and needn't be a level. Weight in a distant band can pull a mark far out, and the centre too.", "Densities of states are of both spins, and are converged to about 5%, except beside narrow peaks and in dips. Those at the Fermi level are averaged over about 0.1 eV, so beside a steep edge they take in its tail.", "The rest of the states lies in shells that aren't named, such as most elements' outer s, or in no orbital, as between the atoms. Most metals' empty p shells aren't projected on, so their neighbours' counts and shares take in part of that weight."], "values": {"filled_shells": {"Zr 4d": {"electrons_per_atom": 3.1, "centre_eV": -1.64, "lower_mark_eV": -4.4, "upper_mark_eV": -0.3}, "Nb 4d": {"electrons_per_atom": 4.3, "centre_eV": -1.49, "lower_mark_eV": -3.8, "upper_mark_eV": -0.4}, "Al 3p": {"electrons_per_atom": 2.2, "centre_eV": -2.72, "lower_mark_eV": -6.3, "upper_mark_eV": -0.7}}, "states_at_the_fermi_level_per_eV_per_atom": 0.45, "mean_states_per_eV_per_atom_in_ranges_from_the_fermi_level": {"−1.5 to 0 eV": 0.96, "−0.3 to 0 eV": 0.68, "0 to 0.3 eV": 0.41, "0 to 1.5 eV": 0.46}, "shares_at_the_fermi_level_percent": {"Nb 4d": 40, "Zr 4d": 33, "Al 3p": 20, "the rest": 7}, "states_at_the_fermi_level_per_eV_per_atom_of_its_element": {"Zr 4d": 0.6, "Nb 4d": 0.72, "Al 3p": 0.18}}, "structure": {"cell": {"a": 7.364, "b": 3.737, "c": 10.698}, "sites": [["Zr", "4c", 0.2245, 0.25, 0.1998], ["Nb", "4c", 0.4514, 0.25, 0.9085], ["Al", "4c", 0.0717, 0.25, 0.8384], ["Al", "4c", 0.3027, 0.25, 0.4862]], "relaxed_in": "r²SCAN", "starting_structure": "a calculated one from the Alexandria database"}, "ground_state": {"method": "r²SCAN", "program": "our DFT code", "energy_above_hull_meV_per_atom": 111, "magnetic_order": "none"}, "notes_on_the_results": {"notes": ["Within 1.5 eV of the Fermi level the density of states, per eV and atom and averaged over about 0.1 eV, is highest (1.35) at −1.05 eV. It stays above half of that from −1.88 to −0.12 eV, which reaches beyond those 1.5 eV. Within 1.5 eV of the Fermi level it is lowest (0.33) at +0.45 eV."]}, "run_times": {"this_property": ["Our DFT code, r²SCAN single point with density of states (16 atoms, 200 k-points, 972-point k-mesh for the density of states): 27 s on 16 vCPUs (AMD EPYC)."]}}